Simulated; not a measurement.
{"formula": "BaTi5O11", "space_group": "P2_1/c", "property": "point defect", "of": {"defect": "O vacancy", "site": ["O", "4e", 0.4799, 0.2412, 0.2428]}, "method": {"name": "HSE06 supercell at one k-point, with the atoms relaxed from where r²SCAN left them after a search in PBEsol, and corrected for its size, with r²SCAN's changes of energy in a larger supercell of 272 atoms", "program": "VASP 6.6.1, with our DFT code for the band gap and the permittivities, and pydefect 0.10.1 for the correction", "known_error": "Seven anion vacancies' levels were 0.5 eV from measured ones on average; those tests had no larger supercell and no relaxation in the hybrid."}, "notes": ["An element's sites are numbered in the order in which the structure lists them.", "In such a compound of Ti, HSE06's gap may be too wide as well as too narrow, and the levels' depths err with it.", "The remaining notes are on the crystal's structure and ground state.", "In a wide-gap oxide of Ti, V, Nb, Ta, Mo or W, the gap in r²SCAN is typically 0 to 15% below the measured edge of absorption, by our tests."], "caution": "Some of these results are doubtful; see the notes after them.", "values": {"host_band_gap_eV": 4.37, "stable_charges": null, "transition_levels": [{"charges": "+2/+1", "above_valence_band_eV": null, "below_conduction_band_eV": null}, {"charges": "+1/0", "above_valence_band_eV": null, "below_conduction_band_eV": null}]}, "structure": {"cell": {"a": 7.545, "b": 14.091, "c": 9.939, "beta": 130.28}, "sites": [["Ba", "4e", 0.0344, 0.0823, 0.2346], ["Ti", "4e", 0.0239, 0.661, 0.6559], ["Ti", "4e", 0.2395, 0.1758, 0.6894], ["Ti", "4e", 0.295, 0.6611, 0.0512], ["Ti", "4e", 0.4764, 0.5095, 0.7314], ["Ti", "4e", 0.4906, 0.1743, 0.07], ["O", "4e", 0.0195, 0.6037, 0.84], ["O", "4e", 0.0123, 0.7477, 0.0063], ["O", "4e", 0.2114, 0.5716, 0.6713], ["O", "4e", 0.2346, 0.2394, 0.8709], ["O", "4e", 0.2474, 0.0871, 0.0254], ["O", "4e", 0.2666, 0.7412, 0.8749], ["O", "4e", 0.2809, 0.0833, 0.5835], ["O", "4e", 0.2991, 0.5909, 0.2281], ["O", "4e", 0.4799, 0.2412, 0.2428], ["O", "4e", 0.4988, 0.0979, 0.9119], ["O", "4e", 0.5063, 0.5745, 0.1065]], "relaxed_in": "r²SCAN", "starting_structure": "a measured one from the Crystallography Open Database"}, "ground_state": {"method": "r²SCAN", "program": "our DFT code", "energy_above_hull_meV_per_atom": 1, "magnetic_order": "none"}, "notes_on_the_results": {"notes": ["Charges from +2 to 0 were calculated, in a supercell of 136 atoms whose images lie 9.9 Å apart. There, at one mean-value k-point, away from Γ, VASP relaxed 17 defect structures with PBEsol, and then, with r²SCAN, the best at each charge that the defect held. A relaxation stops, often at its first step in the second functional, once it is predicted to gain under 4 meV more in the first or 8 meV in the second, and that gain is counted. One that runs out of steps may have up to 50 meV left. The size correction (after Kumagai and Oba) uses a static permittivity of 41 to 60 by axis. Each of three sites of O had its own search through the charges. The numbers here are for the site O9, on which the defect costs least in r²SCAN, to within 0.1 eV, in mid-gap. Of the eleven sites that O has, only three were calculated.", "VASP then relaxed the perfect cell and three of the defect's structures in HSE06, on the same lattice. The perfect cell's atoms moved by up to 0.05 Å, which gained 0.20 eV, and the defect's structures were given the same moves beforehand. The valence-band top is the perfect cell's highest level, moved by r²SCAN's step from its k-point to the true top. The gap of 4.37 eV is HSE06's by our DFT code on r²SCAN's structure, plus the 0.08 eV by which relaxing widened it at the cell's k-point.", "The study in r²SCAN has these doubts. An electron traps itself beside it by 0.43 eV, and in the perfect crystal by 0.36 eV, so the defect hardly binds it, and the energy and levels at a charge of +1 aren't counted. The hybrid started only from its structures, so a level beside a charge of +1 isn't settled here either.", "With r²SCAN, VASP also relaxed the states that are stable or nearly so in a larger supercell, of 272 atoms whose images lie 15.3 Å apart, and corrected them likewise. That changed their energies by −0.09 eV at +2 and −0.06 eV at +1. HSE06 wasn't run in that cell, and its energies at those charges are given the same changes.", "As the Fermi level rises through the gap, the defect's charge seems to go from +2 to +1, then 0. (+2/+1) isn't settled, and came out 3.88 eV above the valence-band top and 0.49 eV below the conduction-band bottom. (+1/0) isn't settled: at a charge of 0, a further electron may well be held like the one before it, but this method can't show by how much. It isn't known whether the defect can turn negative.", "Counting from the valence-band top, the study from r²SCAN's energies, in HSE06's gap of 4.29 eV on r²SCAN's structure, has (+2/+1) at 3.86 eV; (+1/0) not settled. That study's energy at a charge of +1 isn't plain r²SCAN's, whose self-interaction tends to spread a carrier. The trapped electron's energy is taken from its orbital, as calculated in the same structure without that carrier. Not all of that study's levels are settled.", "At a charge of +2, its 3 nearest Ti (at first 1.92 to 2.01 Å away) move about 0.3 Å outwards. At a charge of +1, with one unpaired electron and 78% of the atoms' spin on one Ti, its 3 nearest Ti (at first 1.92 to 2.01 Å away) move about 0.3 Å outwards.", "The defect's own relaxation in HSE06 gained 0.03 eV at +2 and 0.07 eV at +1. With self-interaction taken out, the study in r²SCAN traps an electron 0.43 eV from the conduction-band bottom, at a charge of +1. Methods can differ by half an eV or more on such a carrier, even on one structure.", "The following capture's numbers are only for information, and aren't settled, since its level isn't. At a charge of +1 the defect can capture a hole from the valence-band top, which frees 3.88 eV. The atoms then move, by 1.7 amu^½ Å in mass-weighted distance, and give 1.05 eV to phonons, so the emission peaks at 2.83 eV. Of that relaxation, 0.28 eV is the correction for the cell's size, mostly for the ions' polarisation beyond it. The motion and its forces are only those within the cell. By the forces that set off that motion, the phonons' mean energy is 79 meV, and so the Huang–Rhys factor is 13. That makes the band 0.68 eV wide at half its height in the cold, and 0.71 eV at 300 K. The two states' parabolas cross 1.9 eV up, which is the classical barrier to capture without light. Any error in HSE06's gap passes into these energies.", "The levels on the other sites are only for information, and are from r²SCAN's energies in the first supercell, counted from HSE06's valence-band top. On O3 it costs 0.11 eV more in mid-gap, and has (+2/+1) at 3.73 eV; (+1/0) not settled. On O8 it costs 0.14 eV more in mid-gap, and has (+2/+1) at 3.52 eV; (+1/0) at 3.60 eV. Another site is within 0.1 eV of the cheapest somewhere in the gap, and its deepest level may differ from the reported site's by over 0.25 eV, so the real crystal may have both sites' levels. So a lower state on another site may have been missed."]}, "run_times": {"this_property": ["Our DFT code, r²SCAN single point (68 atoms, 12 k-points): 27 s on 4 vCPUs (Intel Xeon 6975P-C).", "Our DFT code, HSE06 single point with band energies (68 atoms, 8 k-points, bands at 4 k-points): 9.8 min on 32 vCPUs (Intel Xeon).", "Our DFT code, r²SCAN single point with band energies (68 atoms, 24 k-points, bands at 4 k-points): 56 s on 4 vCPUs (AMD EPYC 9R45).", "Our DFT code, r²SCAN DFPT Γ-point phonons, permittivity and Born charges with their ground state (68 atoms, 12 k-points, further k-points of its own for the field's response): 8.8 min on 16 vCPUs (AMD EPYC).", "pydefect, finite-size charge corrections, 41 runs: 2 to 12 s each on 4 vCPUs (AMD EPYC), summing to 3.1 min.", "Its runs, timed or not, include those on the perfect crystal, and the semilocal search for the defect's structures."]}}